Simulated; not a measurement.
{"material": "amorphous Ta₆₇Ti₁₃Ge₁₂Hf₈ oxide", "family": "optical oxide films and glasses", "design": {"base": "Ta", "second": "Hf", "second_percent": 8, "third": "Ge", "third_percent": 12, "fourth": "Ti", "fourth_percent": 13}, "nominal_atomic_percent": {"Ge": 3.6, "Hf": 2.4, "O": 70.01, "Ta": 20.09, "Ti": 3.9}, "method": "One cell of this glass, which learned potentials quenched from the melt and DFT then relaxed. One cell's values scatter about the glass's. Springs kept the hot anions from pairing. So fast a quench leaves more disorder than a real glass has, and the composition may really crystallise or unmix. VASP then calculated the cells in r²SCAN+rVV10 at one k-point, without spin. A cell counts as relaxed if no force is over 0.15 eV/Å. A learned potential proposes how the ions follow a strain or a field, and directions in which it slides are pinned. That can leave one cell's modulus a fifth too high. The moduli are Voigt's averages, an upper bound. Neighbours are counted within 1.32 times the cation's usual distance to its three nearest anions, and their means are over the cations. The mean bond length averages each kind of bond's median. The formation energy is from the elements' crystals and molecules, whose runs had their own cutoff and k-meshes, with no correction. The electrons' responses are plain r²SCAN's. The spectrum is of independent electrons on a finer mesh, with the empty bands raised by HSE06's shift. Tauc's line is fitted where α is 30,000 to 200,000 per cm, and no gap is given where it ends well below the cells' lowest transitions. The index is at 633 nm, from ε∞ in a finite field, with that spectrum's dispersion.", "check_against_measurements": {"summary": "Against measurements on dense films and bulk glasses of oxides and oxynitrides, this method's mean error, and its root-mean-square error in a change, were: density 1% low and 5% (45 cases); Young's modulus 18% low and 21% (29 cases); index 1% high and 3% (34 cases); dielectric constant κ 3% low and 37% (76 cases); Tauc gap 13% low and 23% (31 cases, and 1 with no value). Over amorphous materials of all sorts, they were 1% high and 2% for 50 bond lengths, and 1% high and 13% for 53 coordination numbers. No formation energy or thermal conductivity was compared.", "properties": {"density": {"bar": "met", "least_change_taken_as_resolved": "12%"}, "Young's modulus": {"bar": "missed, with an error in a change of 21% (23% among films), against a bar of 11% and 64% for predicting no change", "least_change_taken_as_resolved": "26%"}, "refractive index": {"bar": "missed, with an error in a change of 4.1% among films, against a bar of 3.5% and 19% for predicting no change", "least_change_taken_as_resolved": "7%"}, "dielectric constant κ": {"bar": "missed, with an error in a change of 37% (45% among films), against a bar of 15% and 90% for predicting no change", "least_change_taken_as_resolved": "57%"}, "Tauc gap": {"bar": "missed, with an error in a change of 23%, against a bar of 9% and 39% for predicting no change", "least_change_taken_as_resolved": "26%"}, "mean bond length": {"bar": "missed, with an error in a change of 2.7% among films, against a bar of 2% and 22% for predicting no change", "least_change_taken_as_resolved": "4%"}, "mean coordination number": {"bar": "missed, with an error in a change of 13% (15% among films), against a bar of 10% and 69% for predicting no change", "least_change_taken_as_resolved": "17%"}}}, "atoms_in_the_cell": {"Ge": 4, "Hf": 2, "O": 70, "Ta": 20, "Ti": 4}, "density_g_per_cm3": 6.53, "youngs_modulus_gpa": 70.586, "mean_coordination": 5.3, "mean_bond_length_angstrom": 1.934, "formation_energy_ev_per_atom": -2.924, "bulk_modulus_gpa": 49.269, "shear_modulus_gpa": 27.983, "failures": [], "structure_from_the_learned_potential": {"cubic_cell_side_angstrom": 11.315, "positions_angstrom": {"Ge": [[6.712, 10.803, 8.585], [9.973, 2.631, 3.939], [0.865, 0.995, 7.825], [10.114, 10.802, 3.515]], "Hf": [[2.354, 10.988, 1.932], [7.824, 11.06, 0.469]], "O": [[7.061, 9.65, 4.893], [3.633, 4.733, 1.933], [3.885, 10.139, 0.71], [0.371, 9.269, 10.236], [2.49, 6.31, 11.191], [5.052, 0.644, 4.241], [10.64, 2.647, 10.476], [5.595, 2.329, 0.638], [5.048, 4.977, 4.259], [1.492, 1.025, 3.362], [5.744, 3.163, 5.936], [6.208, 5.543, 1.692], [9.597, 7.883, 9.413], [8.656, 3.466, 4.741], [2.985, 7.091, 2.95], [3.612, 1.184, 1.921], [9.567, 10.41, 10.769], [4.048, 4.351, 7.599], [0.13, 3.102, 4.776], [9.641, 0.954, 4.299], [8.238, 2.435, 8.916], [6.468, 2.854, 3.143], [4.577, 9.658, 6.321], [1.469, 8.2, 5.359], [1.445, 8.912, 1.164], [11.008, 11.274, 8.561], [11.266, 7.633, 3.445], [8.107, 1.738, 0.284], [10.861, 8.956, 7.275], [5.413, 9.667, 8.948], [2.476, 3.607, 9.834], [4.636, 4.729, 10.773], [5.501, 7.15, 9.588], [3.615, 7.329, 7.182], [1.112, 0.627, 6.13], [2.94, 2.475, 6.57], [0.269, 10.21, 2.707], [9.07, 7.385, 5.769], [11.289, 2.533, 7.838], [6.531, 0.066, 2.0], [9.607, 5.599, 1.186], [8.286, 10.095, 8.29], [5.615, 7.422, 3.927], [9.408, 4.339, 7.133], [1.482, 3.345, 0.937], [7.772, 6.9, 11.093], [10.025, 5.347, 3.839], [10.23, 2.651, 2.205], [6.425, 7.673, 6.784], [7.511, 5.654, 5.231], [2.362, 1.161, 8.695], [9.98, 8.194, 1.098], [4.876, 7.381, 0.847], [6.375, 0.35, 7.093], [3.127, 3.078, 4.275], [7.102, 4.36, 10.502], [3.239, 8.575, 9.896], [9.349, 10.705, 1.91], [1.349, 6.972, 8.461], [2.499, 5.328, 5.684], [0.662, 0.411, 0.678], [9.931, 9.672, 4.791], [2.801, 9.778, 3.408], [0.146, 6.695, 10.972], [6.837, 0.429, 10.013], [8.21, 7.506, 3.284], [9.722, 4.985, 9.615], [5.17, 2.296, 9.224], [6.616, 9.51, 0.024], [11.217, 6.3, 6.18]], "Ta": [[3.517, 2.766, 8.518], [6.159, 5.951, 11.088], [9.812, 3.31, 8.734], [1.914, 6.814, 6.582], [9.527, 5.476, 5.664], [6.671, 3.948, 4.627], [9.624, 6.466, 10.707], [4.675, 6.157, 2.669], [6.769, 2.484, 10.471], [4.849, 8.948, 11.036], [2.938, 4.575, 0.156], [1.697, 2.005, 4.879], [10.026, 9.666, 8.885], [0.063, 2.234, 0.763], [9.773, 6.807, 2.594], [5.391, 1.442, 2.365], [7.112, 7.727, 4.954], [10.947, 9.763, 0.78], [1.577, 7.706, 10.16], [5.704, 10.795, 5.55]], "Ti": [[10.788, 8.311, 5.626], [3.856, 3.989, 5.768], [5.1, 8.031, 7.946], [1.759, 8.359, 3.145]]}}, "structure_relaxed_by_dft": {"cubic_cell_side_angstrom": 11.236, "positions_angstrom": {"Ge": [[6.668, 10.777, 8.508], [9.873, 2.65, 3.947], [0.932, 0.907, 7.713], [10.077, 10.751, 3.512]], "Hf": [[2.34, 10.924, 1.871], [7.78, 11.018, 0.496]], "O": [[6.956, 9.64, 4.856], [3.663, 4.659, 1.953], [3.87, 10.113, 0.671], [0.36, 9.204, 10.146], [2.492, 6.221, 11.117], [4.9, 0.66, 4.194], [10.595, 2.567, 10.423], [5.569, 2.346, 0.612], [4.97, 4.977, 4.28], [1.356, 1.084, 3.229], [5.635, 3.125, 5.953], [6.191, 5.518, 1.683], [9.55, 7.78, 9.295], [8.543, 3.427, 4.788], [2.953, 7.048, 2.896], [3.527, 1.253, 1.834], [9.477, 10.324, 10.675], [3.886, 4.328, 7.567], [0.125, 3.115, 4.779], [9.597, 0.96, 4.335], [8.231, 2.376, 8.838], [6.378, 2.867, 3.143], [4.484, 9.599, 6.349], [1.48, 8.17, 5.32], [1.458, 8.847, 1.123], [10.922, 11.207, 8.47], [11.197, 7.53, 3.438], [8.09, 1.771, 0.295], [10.843, 8.899, 7.214], [5.36, 9.658, 8.904], [2.485, 3.421, 9.849], [4.639, 4.687, 10.677], [5.466, 7.156, 9.534], [3.602, 7.23, 7.103], [1.12, 0.526, 6.003], [2.841, 2.44, 6.513], [0.291, 10.071, 2.712], [8.984, 7.353, 5.786], [0.119, 2.497, 7.768], [6.48, 0.108, 2.019], [9.539, 5.498, 1.171], [8.215, 10.018, 8.191], [5.568, 7.395, 3.922], [9.401, 4.271, 7.091], [1.436, 3.368, 1.006], [7.746, 6.882, 11.026], [9.928, 5.252, 3.824], [10.09, 2.647, 2.213], [6.381, 7.663, 6.764], [7.421, 5.636, 5.242], [2.44, 0.996, 8.588], [9.885, 8.143, 1.123], [4.851, 7.353, 0.853], [6.316, 0.397, 7.013], [3.134, 3.001, 4.21], [7.122, 4.377, 10.364], [3.226, 8.522, 9.784], [9.342, 10.711, 1.886], [1.352, 6.879, 8.422], [2.424, 5.287, 5.558], [0.66, 0.377, 0.654], [9.793, 9.576, 4.73], [2.801, 9.744, 3.376], [0.151, 6.665, 10.965], [6.81, 0.448, 9.959], [8.145, 7.441, 3.271], [9.791, 4.903, 9.532], [5.19, 2.273, 9.091], [6.605, 9.451, 0.031], [11.127, 6.279, 6.13]], "Ta": [[3.492, 2.679, 8.458], [6.129, 5.931, 10.994], [9.838, 3.214, 8.671], [1.875, 6.749, 6.527], [9.423, 5.426, 5.645], [6.577, 3.928, 4.654], [9.57, 6.381, 10.617], [4.665, 6.149, 2.658], [6.766, 2.503, 10.37], [4.844, 8.908, 10.931], [2.95, 4.489, 0.201], [1.659, 1.98, 4.806], [9.953, 9.587, 8.815], [0.057, 2.206, 0.824], [9.702, 6.732, 2.561], [5.308, 1.478, 2.338], [7.084, 7.724, 4.938], [10.877, 9.7, 0.76], [1.586, 7.639, 10.115], [5.571, 10.751, 5.512]], "Ti": [[10.706, 8.255, 5.58], [3.769, 3.962, 5.722], [5.021, 8.036, 7.866], [1.748, 8.318, 3.153]]}}, "run_times": ["melt and quench on the learned potential PET-MAD-S 1.6 (with VASP's single points, to correct its pressure), 6 runs (100 atoms): 7,789 to 8,411 s each on 4 vCPUs (AMD EPYC).", "r²SCAN+rVV10 relaxation in VASP, 6 runs (100 atoms): 1,345 to 4,708 s each on 16 vCPUs (AMD EPYC, Intel Xeon).", "r²SCAN response to a field in VASP, 4 runs (100 atoms): 1,199 to 2,959 s each on 16 vCPUs (AMD EPYC, Intel Xeon).", "r²SCAN+rVV10 force constants in VASP, 4 runs (100 atoms): 968 to 1,464 s each on 16 vCPUs (AMD EPYC, Intel Xeon).", "r²SCAN+rVV10 elastic constants in VASP, 6 runs (100 atoms): 1,677 to 2,524 s each on 16 vCPUs (AMD EPYC, Intel Xeon).", "HSE06 levels in VASP, 4 runs (100 atoms): 215 to 334 s each on 16 vCPUs (AMD EPYC).", "r²SCAN optical spectrum in VASP, 4 runs (100 atoms): 557 to 1,112 s each on 16 vCPUs (AMD EPYC, Intel Xeon)."]}